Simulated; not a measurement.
{"formula": "GaRuSbO6", "space_group": "P4_2nm", "property": "altermagnetism and spin splitting", "method": {"name": "r²SCAN", "program": "dft", "known_error": "Its classing of a given order agreed with a second analysis for all 137 antiferromagnets in our tests, so it is as sure as the calculated order and structure."}, "notes": ["These values belong to the calculated collinear order, which may well not be the real one, and another order would have others.", "The values leave out spin–orbit coupling.", "The remaining notes are on the crystal's structure and ground state.", "The magnetic orders were compared without spin–orbit coupling, which is strong on Ru, and can change which is lowest.", "r²SCAN can choose the wrong magnetic order, or give one to a crystal that really has none."], "caution": "The crystal's structure or ground state is in some doubt; see the notes after the results.", "structure": {"cell": {"a": 4.57, "c": 9.261}, "sites": [["Ga", "2a", 0, 0, 0], ["Ru", "2a", 0, 0, 0.3334], ["Sb", "2a", 0, 0, 0.6668], ["O", "4c", 0.1922, 0.1922, 0.1643], ["O", "4c", 0.1949, 0.1949, 0.4994], ["O", "4c", 0.1956, 0.1956, 0.8336]], "relaxed_in": "r²SCAN", "starting_structure": "a calculated one from the Alexandria database"}, "values": {"is_altermagnet": false, "largest_spin_moment_within_a_sphere_μB": 1.14, "best_other_order_less_best_altermagnet_meV_per_magnetic_atom": -5.5}, "ground_state": {"method": "r²SCAN", "program": "dft", "energy_above_hull_meV_per_atom": 8, "magnetic_order": "antiferromagnetic"}, "notes_on_the_results": {"notes": ["In the calculated order, spins are opposed in all of the Ru–Ru pairs at 4.57 Å and in half at 5.65 Å. The real crystal's pattern can be another.", "It isn't an altermagnet, since a translation takes one spin's atoms to the other's, which makes the two spins' bands the same at every k-point. Of the orders that were searched, the best altermagnet lies 5.5 meV per Ru higher. That compares the best order of each sort on the structure and k-points of the search's rougher runs, and so leaves out what each gains by relaxing.", "The remaining notes are on the crystal's structure and ground state.", "Without a U, the gap in r²SCAN of a compound with moments on an open d shell can be several times too narrow."]}}